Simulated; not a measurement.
{"series": "on α-cristobalite SiO₂(101) with 4.9 single silanols per nm²: first MCl₅ binds at O–H and loses Cl as HCl; and in this step N₂H₄ replaces the grafted group's Cl with NHNH₂, releasing HCl", "what_changes": "the central atom M", "about": "These values are gathered from the members' own records, and the series may have further members that aren't given here. A pair of members is compared in the methods that have both. The methods disagree on it if two put it in opposite orders, each by more than any stated margin, and it's otherwise too close to tell if one is within that margin. Signs are counted likewise. A percentage is null where the mean size is within the margin. Agreement between methods doesn't show that they're right.", "quantities": [{"quantity": "the adsorption energy, in eV", "methods_and_checks": ["Plane-wave PAW DFT on slabs in the DFT code, with no zero-point terms. A learned potential proposed the structures, r²SCAN+rVV10 converged them, and any other method is a single point on those. This sort of step missed our check against measurements. Against 4 measured apparent activation energies, of silanes with silica's OH and of water with Al–CH₃, with zero-point terms added, r²SCAN+rVV10 was off by 0.27 eV on average (31% of their mean size), and too low in 2. On the same structures the error was 0.26 eV (30%) in HSE06-D3(BJ), 0.28 eV (33%) in rev-vdW-DF2, 0.48 eV (56%) in RPBE. Of 5 differences over 0.3 eV between those cases, r²SCAN+rVV10 had the right sign in 3, and was off by 0.45 eV (55%) on average. One reference was measured in supercritical CO₂, and one is our slope through two measured rates. No barrier of a metal precursor, or on a nitride, was checked. As a rough test of energies, one molecule's ligand exchanges in r²SCAN+rVV10 released this share of a whole cycle's measured heat, which includes the film's condensation: 72% for Al₂O₃. RPBE has no dispersion term, so can put a state that dispersion binds, as it does a large adsorbed molecule, far too high. The methods' agreement is therefore also counted without it. A value “on a cluster” is a hybrid's on the slab, corrected to the named method on a cluster that is cut from it, and so isn't independent of that hybrid's."], "members": [{"member": "Mo", "note": "Its own record lists a doubt.", "r²SCAN+rVV10": -1.81, "CCSD(T) on a cluster": -1.73, "HSE06-D3(BJ)": -1.67, "rev-vdW-DF2": -1.66, "RPBE": -0.78, "ωB97M-V on a cluster": -1.67}, {"member": "W", "note": "Its own record lists a doubt. In its adsorbed state a bond of the surface's own has already changed.", "r²SCAN+rVV10": -1.81, "HSE06-D3(BJ)": -1.8, "rev-vdW-DF2": -1.68, "RPBE": -1.21, "ωB97M-V on a cluster": -1.77}], "agreement": {"margin": 0.03, "all methods but CCSD(T) on a cluster and RPBE and ωB97M-V on a cluster": {"on_each_member's_sign": {"agree": 2, "disagree": 0}, "on_each_pair's_order": {"agree": 0, "disagree": 0, "too_close_to_tell": 1}}, "all methods": {"on_each_member's_sign": {"agree": 2, "disagree": 0}, "on_each_pair's_order": {"agree": 0, "disagree": 0, "too_close_to_tell": 1}}, "HSE06-D3(BJ) against r²SCAN+rVV10": {"on_each_member's_sign": {"agree": 2, "disagree": 0}, "on_each_pair's_order": {"agree": 0, "disagree": 0, "too_close_to_tell": 1}, "mean_difference": 0.075, "mean_absolute_difference_as_percent_of_the_mean_size": 4.1, "mean_absolute_difference_in_changes_between_members_as_percent_of_their_mean_size": null}, "rev-vdW-DF2 against r²SCAN+rVV10": {"on_each_member's_sign": {"agree": 2, "disagree": 0}, "on_each_pair's_order": {"agree": 0, "disagree": 0, "too_close_to_tell": 1}, "mean_difference": 0.14, "mean_absolute_difference_as_percent_of_the_mean_size": 7.7, "mean_absolute_difference_in_changes_between_members_as_percent_of_their_mean_size": null}, "RPBE against r²SCAN+rVV10": {"on_each_member's_sign": {"agree": 2, "disagree": 0}, "on_each_pair's_order": {"agree": 0, "disagree": 0, "too_close_to_tell": 1}, "mean_difference": 0.815, "mean_absolute_difference_as_percent_of_the_mean_size": 45.0, "mean_absolute_difference_in_changes_between_members_as_percent_of_their_mean_size": null}, "ωB97M-V on a cluster against r²SCAN+rVV10": {"on_each_member's_sign": {"agree": 2, "disagree": 0}, "on_each_pair's_order": {"agree": 0, "disagree": 0, "too_close_to_tell": 1}, "mean_difference": 0.09, "mean_absolute_difference_as_percent_of_the_mean_size": 5.0, "mean_absolute_difference_in_changes_between_members_as_percent_of_their_mean_size": null}}}, {"quantity": "the reaction energy, in eV"}]}